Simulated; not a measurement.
{"formula": "C13H13AgN4O4S", "space_group": "P-1", "property": "relaxed structure and formation energy", "method": {"name": "r²SCAN+rVV10", "program": "dft", "known_error": "On molecular and organic crystals with hydrogen in our tests, none with a Hubbard U, it put 14 formation energies 0.1 eV per atom below their measured enthalpies, and made volumes 5% too small, on average. Its competing phases and elements may have used any of our builds. Put on one zero, their energies agreed within 0.13 meV per atom in nine of ten, but about one magnetic run in fifty ended in another state."}, "notes": ["The hull is built from a list of measured and predicted phases of these elements, in the same method. Most of those were relaxed by a learned potential and then loosely by DFT, which in a few left the potential's cell as it was.", "In our tests the cohesive energies of 22 transition metals missed by 0.4 eV per atom on average, and a compound carries its elements' errors in proportion.", "The formation energy leaves out zero-point energy, which matters with so much hydrogen, and in our tests those of compounds rich in N–H bonds lay 0.06 to 0.19 eV per atom below their measured enthalpies.", "An organic compound can lie far above the hull and still keep, since its bonds change only over high barriers.", "The groups are judged by their atoms' distances, and leave out bonds to metals.", "A label such as C1 counts that element's sites, in the structure's order.", "The formation energy is relative to fcc Ag, graphite, O₂ molecules, N₂ molecules, H₂ molecules and orthorhombic S₈.", "Our list of phases has no other structure of this formula, so none was compared.", "r²SCAN+rVV10 puts Cu's and Ag's filled d levels too high, so such a compound's gap is typically 0.6 to 1.1 eV too narrow, and can close."], "structure": {"cell": {"a": 7.973, "b": 9.305, "c": 10.386, "alpha": 92.78, "beta": 71.92, "gamma": 77.19}, "sites": [["Ag", "2i", 0.192, 0.4472, 0.0894], ["C", "2i", 0.0605, 0.2712, 0.3524], ["C", "2i", 0.0893, 0.1575, 0.4327], ["C", "2i", 0.1047, 0.8142, 0.1422], ["C", "2i", 0.2307, 0.8425, 0.8451], ["C", "2i", 0.213, 0.5609, 0.4758], ["C", "2i", 0.2359, 0.0362, 0.3771], ["C", "2i", 0.276, 0.8761, 0.7114], ["C", "2i", 0.3121, 0.1435, 0.1712], ["C", "2i", 0.3293, 0.7115, 0.8725], ["C", "2i", 0.3513, 0.0277, 0.2438], ["C", "2i", 0.418, 0.7829, 0.6083], ["C", "2i", 0.4699, 0.6131, 0.7691], ["C", "2i", 0.4823, 0.3491, 0.3635], ["O", "2i", 0.1539, 0.4472, 0.8248], ["O", "2i", 0.2183, 0.6307, 0.3781], ["O", "2i", 0.2738, 0.2496, 0.8997], ["O", "2i", 0.295, 0.2431, 0.686], ["N", "2i", 0.0806, 0.6022, 0.6037], ["N", "2i", 0.1713, 0.2635, 0.2231], ["N", "2i", 0.242, 0.3126, 0.8027], ["N", "2i", 0.3358, 0.4313, 0.4734], ["H", "2i", -0.0091, 0.818, 0.1046], ["H", "2i", -0.0033, 0.1673, 0.5352], ["H", "2i", 0.0975, 0.5396, 0.6792], ["H", "2i", 0.0728, 0.7834, 0.2452], ["H", "2i", 0.1232, 0.9192, 0.9253], ["H", "2i", 0.1401, 0.9207, 0.1409], ["H", "2i", 0.203, 0.9793, 0.6888], ["H", "2i", 0.2592, 0.9468, 0.4374], ["H", "2i", 0.3111, 0.3786, 0.559], ["H", "2i", 0.3962, 0.1432, 0.0667], ["H", "2i", 0.4576, 0.8117, 0.5054], ["H", "2i", 0.4557, 0.4894, 0.209], ["H", "2i", 0.4686, 0.9349, 0.1983], ["S", "2i", 0.2992, 0.6698, 0.0419]], "relaxed_in": "r²SCAN+rVV10", "before_relaxation": {"source": "a measured one from the Crystallography Open Database", "space_group": "P-1", "cell": {"a": 7.909, "b": 9.688, "c": 10.675, "alpha": 89.97, "beta": 69.83, "gamma": 75.89}, "sites": [["Ag", "2i", 0.1827, 0.4449, 0.0811], ["C", "2i", 0.0593, 0.2826, 0.3532], ["C", "2i", 0.0893, 0.1751, 0.4368], ["C", "2i", 0.1291, 0.8072, 0.141], ["C", "2i", 0.216, 0.8317, 0.8448], ["C", "2i", 0.2173, 0.5517, 0.4777], ["C", "2i", 0.237, 0.0563, 0.3827], ["C", "2i", 0.2565, 0.8665, 0.713], ["C", "2i", 0.3089, 0.1526, 0.1741], ["C", "2i", 0.3255, 0.7071, 0.8694], ["C", "2i", 0.3501, 0.0436, 0.2494], ["C", "2i", 0.4014, 0.78, 0.6095], ["C", "2i", 0.4703, 0.6165, 0.7658], ["C", "2i", 0.4898, 0.3464, 0.3643], ["O", "2i", 0.1717, 0.4394, 0.8222], ["O", "2i", 0.2221, 0.6191, 0.3812], ["O", "2i", 0.2712, 0.2452, 0.9043], ["O", "2i", 0.3037, 0.2399, 0.6944], ["N", "2i", 0.0837, 0.5929, 0.605], ["N", "2i", 0.1672, 0.2712, 0.2235], ["N", "2i", 0.2502, 0.3071, 0.8061], ["N", "2i", 0.3412, 0.4245, 0.4755], ["H", "2i", 0.008, 0.827, 0.122], ["H", "2i", 0.014, 0.189, 0.526], ["H", "2i", 0.102, 0.546, 0.665], ["H", "2i", 0.122, 0.779, 0.227], ["H", "2i", 0.125, 0.894, 0.913], ["H", "2i", 0.175, 0.895, 0.126], ["H", "2i", 0.181, 0.949, 0.693], ["H", "2i", 0.26, 0.979, 0.434], ["H", "2i", 0.324, 0.385, 0.545], ["H", "2i", 0.378, 0.149, 0.087], ["H", "2i", 0.431, 0.803, 0.521], ["H", "2i", 0.451, 0.466, 0.22], ["H", "2i", 0.453, 0.966, 0.21], ["S", "2i", 0.3035, 0.6586, 0.0337]]}}, "values": {"formation_energy_eV_per_atom": -0.15, "energy_above_hull_meV_per_atom": 314, "cohesive_energy_eV_per_atom": 4.8, "band_gap_eV": 2.93, "gap_is_direct": false, "least_direct_gap_eV": 2.96, "density_g_per_cm3": 2.01, "volume_Å3_per_atom": 9.84, "magnetic_order": "none", "covalent_groups_of_non_metals_per_formula_unit": {"C13H13N3OS": 1, "NO3": 1}, "dimensions_of_bonding": 1, "is_polar": false, "nearest_neighbours_Å": {"N–H": 1.02, "C–H": 1.08, "C–O": 1.23, "O–N": 1.25, "C–N": 1.34, "C–C": 1.38, "C–S": 1.77, "Ag–N": 2.26}, "neighbours": {"Ag": "1 N at 2.26 Å, 1 S at 2.43 Å and 3 O (1 at 2.45, 1 at 2.56 and 1 at 2.86 Å) [1 more N at 3.05 Å]", "C1": "2 N at 1.35 and 1.38 Å and 1 C at 1.40 Å", "C2, C4, C6, C7, C10, C11 and C12": "1 H at 1.08 Å and 2 C at 1.38 to 1.40 Å (C–C–C 117 to 121°)", "C3": "3 H at 1.09 Å and 1 S at 1.80 Å", "C5": "1 O at 1.23 Å and 2 N at 1.37 and 1.39 Å", "C8": "1 H at 1.08 Å, 1 N at 1.34 Å and 1 C at 1.38 Å (N–C–C 124°)", "C9": "2 C at 1.39 and 1.40 Å (122° apart) and 1 S at 1.77 Å", "C13": "1 N at 1.39 Å and 2 C at 1.39 and 1.40 Å", "O1": "1 N at 1.26 Å and 2 Ag at 2.56 and 2.86 Å", "O2": "1 C at 1.23 Å", "O3": "1 N at 1.25 Å and 1 Ag at 2.45 Å (N–O–Ag 106°)", "O4": "1 N at 1.25 Å", "N1 and N4": "1 H at 1.02 Å and 2 C at 1.37 to 1.39 Å (C–N–C 128 to 129°)", "N2": "2 C at 1.34 and 1.35 Å (119° apart) and 1 Ag at 2.26 Å", "N3": "3 O (2 at 1.25 and 1 at 1.26 Å)", "H1, H2, H4, H5, H6, H7, H8, H10, H11, H12 and H13": "1 C at 1.08 to 1.09 Å", "H3 and H9": "1 N at 1.02 Å, facing 1 O at 1.86 to 1.90 Å (N–H···O 167 to 170°)", "S": "2 C at 1.77 and 1.80 Å (103° apart) and 1 Ag at 2.43 Å"}, "shortest_distances_of_other_pairs_Å": {"Ag–C": 3.03}, "lowest_mixture_of_other_formulas": [{"formula": "NH4CH2O2N", "space_group": "Ibam", "share_of_atoms": 0.458, "formation_energy_eV_per_atom": -0.731, "structure_is_from": "the Materials Project"}, {"formula": "C", "share_of_atoms": 0.319}, {"formula": "(NH4)2SO4", "space_group": "Pna2_1", "share_of_atoms": 0.104, "formation_energy_eV_per_atom": -0.92, "structure_is_from": "the Materials Project"}, {"formula": "(NH4)2S", "space_group": "Fm-3m", "share_of_atoms": 0.076, "formation_energy_eV_per_atom": -0.377, "structure_is_from": "OQMD"}, {"formula": "Ag2S", "space_group": "P2_1/c", "share_of_atoms": 0.042, "formation_energy_eV_per_atom": -0.107, "structure_is_from": "the Materials Project"}], "energy_above_that_mixture_meV_per_atom": 314}, "measured": ["Measured at 120 K: a = 7.909 Å, b = 9.688 Å, c = 10.675 Å, α = 89.97°, β = 69.83° and γ = 75.89° (Qureshi et al., Dalton Transactions, 2009; COD 7001711). The relaxed volume is 4.5% smaller. In the measured cell, the relaxed fractional coordinates put every atom but H within 0.21 Å of its measured place, and every H within 0.38 Å. A measured place of H is often rough, above all where it was found with X-rays, which hardly see H and put it too near the atom that it is bonded to."], "notes_on_the_results": {"notes": ["DFT reaches this structure both by itself and after a learned potential has taken the relaxation's first steps. No distortion of lower symmetry was looked for, except any that an order of spins or orbitals brings, so the crystal may be unstable against one.", "Through its 3 O and 1 S, Ag shares edges with 1 Ag and 1 N, and a corner with 1 N. Through its 3 O, N3 shares an edge with 1 Ag, and a corner with 1 Ag. That count leaves out C.", "The strongest bonds, judged by their lengths, form chains, and the shortest contact between those is H–H at 2.12 Å. Between atoms other than H it is C–C at 3.29 Å.", "No moments survive from a start with parallel spins.", "The band gap is indirect, from the zone-boundary point k = (0, 0, 0.5) to the zone-boundary point k = (0.5, 0, 0). The least direct gap lies at the zone-boundary point k = (0, 0, 0.5). Here k is in the reciprocal axes of the conventional cell."]}, "run_times": {"relaxation_and_ground_state": ["The learned potential PET-MAD, first guess at the structure, which DFT may not use (72 atoms): 91 s on 4 vCPUs (AMD EPYC).", "r²SCAN+rVV10 single point, 2 runs (72 atoms, spin-polarised): 15 s (12 k-points) and 21 s (18 k-points) on 16 vCPUs (AMD EPYC).", "r²SCAN+rVV10 relaxation, 4 runs (72 atoms): from 14 s (18 k-points, 2 steps) to 56 s (72 k-points, 2 steps) on 16 vCPUs (AMD EPYC), summing to 2.8 min.", "r²SCAN+rVV10 single point with band energies, 2 runs (72 atoms, 18 k-points): 36 s (bands at 52 k-points) and 42 s (bands at 96 k-points) on 16 vCPUs (AMD EPYC).", "Together these used 81 vCPU-minutes."]}}